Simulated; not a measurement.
{"formula": "CsLuMnS3", "space_group": "Cmcm", "property": "effective masses", "method": {"name": "r²SCAN+rVV10 without spin–orbit coupling or phonons, as the bare bands' conductivity masses, averaged over each edge's carriers at 300 K", "program": "The DFT code and BoltzTraP2 26.3.1", "known_error": "We have no test on magnets or on bands as narrow as its holes', whose masses depend strongly on the functional, and whose real carriers often hop as small polarons."}, "notes": ["A carrier's mass is the harmonic mean over directions.", "The distance to the next band is the least at one k-point, among the states within 0.1 eV of the edge.", "The masses are averaged over magnetic domains.", "The moments are held in their order, which a real crystal may have lost at 300 K. Another order, even of nearly the same energy, can halve or double a heavy mass.", "The remaining notes are on the crystal's structure and ground state.", "Without a U, the gap in r²SCAN+rVV10 of a compound with moments on an open d shell can be several times too narrow.", "r²SCAN+rVV10 can choose the wrong magnetic order, or give one to a crystal that really has none."], "values": {"electron_mass_mₑ": 2.4, "electron_masses_by_direction_mₑ": {"along c": 1.4, "along a": 2.1, "along b": 21}, "electron_density_of_states_mass_mₑ": 4.5, "effective_density_of_conduction_states_at_300_K_per_cm3": 2.4e+20, "distance_to_the_next_conduction_band_of_its_spin_eV": 0.02, "hole_mass_mₑ": 5.0, "hole_masses_by_direction_mₑ": {"along b": 4.6, "along c": 4.8, "along a": 5.6}, "hole_density_of_states_mass_mₑ": 9.0, "effective_density_of_valence_states_at_300_K_per_cm3": 6.7e+20, "distance_to_the_next_valence_band_of_its_spin_eV": 0.0}, "structure": {"cell": {"a": 3.949, "b": 15.287, "c": 10.434}, "sites": [["Cs", "4c", 0, 0.2627, 0.25], ["Lu", "4a", 0, 0, 0], ["Mn", "4c", 0, 0.5415, 0.25], ["S", "4c", 0, 0.9516, 0.25], ["S", "8f", 0, 0.3853, 0.5526]], "relaxed_in": "r²SCAN+rVV10", "starting_structure": "a calculated one, made by putting other elements into a structure from the Materials Project or the Crystallography Open Database and relaxing it with the learned potential PET-OMat"}, "ground_state": {"method": "r²SCAN+rVV10", "program": "dft", "energy_above_hull_meV_per_atom": 3, "magnetic_order": "antiferromagnetic"}, "notes_on_the_results": {"notes": ["The magnetic cell is twice as large as the crystal's primitive cell. That folds the bands, so the next band can be the same one, brought from another wavevector."]}, "run_times": {"this_property": ["r²SCAN+rVV10 single point with band energies, 9 runs (24 atoms, 60 k-points, spin-polarised): from 16 s (bands at 1 k-point) to 5.6 min (bands at 160 k-points) on 16 vCPUs, summing to 22 min.", "BoltzTraP2, band interpolation and Boltzmann transport (24 atoms, 20 bands, 726 irreducible k-points): 27 s on 4 vCPUs (AMD EPYC).", "Together these used 6.0 vCPU-hours."]}}